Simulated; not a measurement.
{"formula": "CuO", "space_group": "P4_2/mmc", "property": "the optical frequencies, with the atoms that move in each", "method": {"name": "lattice dynamics at Γ, starting from the crystal as relaxed in PBE", "program": "our DFT code", "run_in": "PBE", "as_run": ["Our DFT code calculated the vibrations at Γ by perturbation theory in PBE, for the relaxed crystal."], "in_general": "The harmonic frequencies at the zone centre of the primitive cell are calculated in the ground state's own method and magnetic order, for a metal or an insulator. They leave out the longitudinal shift, anharmonicity and the rest of the zone, so they can't show that a crystal is stable. Against 15 or more crystals' measurements, r²SCAN's and HSE06's highest frequency was typically 2 or 3% off, more if soft. Our DFT code gives the force constants, or VASP the forces on displaced atoms, from which our own scripts take them. The scripts impose the crystal's symmetry and the acoustic sum rule, and find the modes."}, "notes": ["Our DFT code calculated the vibrations at Γ by perturbation theory in PBE, for the relaxed crystal."], "values": {"lowest_optical_vibration_at_Γ_in_cm⁻¹": 173, "highest_vibration_at_Γ_without_the_longitudinal_shift_in_cm⁻¹": 518}, "structure": {"cell": {"a": 2.949, "c": 5.151}, "sites": [["Cu", "2c", 0, 0.5, 0], ["O", "2e", 0, 0, 0.25]], "relaxed_in": "PBE", "starting_structure": "a measured one from the Crystallography Open Database"}, "notes_on_the_results": {"notes": ["Optical vibrations at Γ in cm⁻¹, each with the element that has the largest share of its kinetic energy: 173 (×2, 95% Cu), 280 (100% Cu), 288 (×2, 100% O), 451 (×2, 74% O), 482 (80% O), 518 (100% O).", "Each element's frequency in cm⁻¹, if one of its atoms moved in every primitive cell, all in step, with the other atoms held, as a root mean square over sites and directions: Cu 218 and O 393. That leaves out the forces between an atom and its own copies, the nearest 2.9 Å away, so an atom that moved alone could be far faster. The root mean square of all the frequencies at Γ, with the three acoustic ones as zero, is 318 cm⁻¹."]}, "run_times": {"this_calculation": ["Our DFT code, PBE DFPT Γ-point phonons with their ground state (4 atoms, 4,356 k-points): 52 s on 16 vCPUs (AMD EPYC)."]}}